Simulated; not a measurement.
{"formula": "C24H24CuN6O14S2", "space_group": "P-1", "property": "effective masses", "method": {"name": "r²SCAN+rVV10 without spin–orbit coupling or phonons, as the bare bands' conductivity masses, averaged over each edge's carriers at 300 K", "program": "The DFT code and BoltzTraP2 26.3.1"}, "notes": ["A carrier's mass is the harmonic mean over directions.", "The distance to the next band is the least at one k-point, among the states within 0.1 eV of the edge.", "A density-of-states mass is that of one band with both spins which would hold as many carriers.", "The moments are held in their order, which a real crystal may have lost at 300 K. Another order, even of nearly the same energy, can halve or double a heavy mass.", "Values are capped at 50 mₑ. A heavier mass is only rough, and the interpolation's noise can make it far too light.", "Coordinates of k are in the reciprocal axes of the conventional cell.", "The remaining notes are on the crystal's structure and ground state.", "r²SCAN binds monovalent Cu in oxides too weakly against divalent Cu and the metal, by about 0.1 eV for each Cu atom in our test against measurement. So it makes Cu₂O unstable against CuO and Cu, though the real one is stable.", "Without a U, the gap in r²SCAN+rVV10 of a compound with moments on an open d shell can be several times too narrow.", "r²SCAN+rVV10 can choose the wrong magnetic order, or give one to a crystal that really has none."], "caution": "Some of these results are doubtful; see the notes after them.", "values": {"electron_mass_mₑ": "over 50", "electron_masses_by_direction_mₑ": {"at 13° from a": "over 50", "at 12° from c": "over 50", "normal to the ac plane": "over 50"}, "electron_density_of_states_mass_mₑ": 10, "effective_density_of_conduction_states_at_300_K_per_cm3": 8e+20, "conduction_bottom_at": "zone-boundary point k = (0, 0, 0.5)", "distance_to_the_next_conduction_band_of_its_spin_eV": 0.36, "distance_to_the_conduction_bottom_of_the_other_spin_eV": 0.38, "hole_mass_mₑ": "over 50", "hole_masses_by_direction_mₑ": {"along a": "over 50", "at 11° from the normal to the ab plane": "over 50", "at 23° from b": "over 50"}, "hole_density_of_states_mass_mₑ": 11, "effective_density_of_valence_states_at_300_K_per_cm3": 8.9e+20, "valence_top_at": "zone-boundary point k = (0.5, −0.5, 0)", "distance_to_the_next_valence_band_of_its_spin_eV": 0.3, "distance_to_the_valence_top_of_the_other_spin_eV": 0.27}, "structure": {"cell": {"a": 8.225, "b": 8.733, "c": 11.489, "alpha": 112.67, "beta": 89.15, "gamma": 110.64}, "sites": [["N", "2i", 0.1951, 0.7782, 0.9102], ["N", "2i", 0.1964, 0.9429, 0.9312], ["N", "2i", 0.3579, 0.2072, 0.9053], ["H", "2i", 0.0091, 0.8014, 0.2963], ["H", "2i", 0.0352, 0.3624, 0.0437], ["H", "2i", 0.0759, 0.6018, 0.5985], ["H", "2i", 0.2187, 0.4916, 0.1203], ["H", "2i", 0.268, 0.4991, 0.8649], ["H", "2i", 0.2718, 0.2673, 0.9466], ["H", "2i", 0.2855, 0.4247, 0.3273], ["H", "2i", 0.3191, 0.5013, 0.7142], ["H", "2i", 0.3552, 0.011, 0.6434], ["H", "2i", 0.41, 0.327, 0.4285], ["H", "2i", 0.4487, 0.2629, 0.8577], ["H", "2i", 0.4896, 0.6023, 0.8444], ["Cu", "1a", 0, 0, 0], ["C", "2i", 0.0839, 0.7203, 0.4869], ["C", "2i", 0.1154, 0.9105, 0.3673], ["C", "2i", 0.1438, 0.0898, 0.2368], ["C", "2i", 0.1705, 0.8913, 0.4734], ["C", "2i", 0.1985, 0.0696, 0.3524], ["C", "2i", 0.3109, 0.0285, 0.563], ["C", "2i", 0.3255, 0.7475, 0.8556], ["C", "2i", 0.3298, 0.0419, 0.8928], ["C", "2i", 0.3408, 0.2052, 0.4411], ["C", "2i", 0.3531, 0.5772, 0.8174], ["C", "2i", 0.3985, 0.1848, 0.5456], ["C", "2i", 0.4476, 0.6706, 0.3614], ["O", "2i", 0.0156, 0.4149, 0.6019], ["O", "2i", 0.0419, 0.948, 0.1479], ["O", "2i", 0.1246, 0.7265, 0.5988], ["O", "2i", 0.1585, 0.4121, 0.0346], ["O", "2i", 0.2021, 0.2388, 0.2287], ["O", "2i", 0.3623, 0.5448, 0.4], ["O", "2i", 0.4066, 0.6698, 0.2587], ["S", "2i", 0.4682, 0.9294, 0.8279]], "relaxed_in": "r²SCAN+rVV10", "starting_structure": "a measured one from the Crystallography Open Database"}, "ground_state": {"method": "r²SCAN+rVV10", "program": "dft", "energy_above_hull_meV_per_atom": 199, "magnetic_order": "ferromagnetic", "kind_of_order_is_decided_in_this_method": false}, "notes_on_the_results": {"notes": ["Electrons, whose edge lies at the zone-boundary point k = (0, 0, 0.5): 80 mₑ at 13° from a, 240 at 12° from c and 6700 normal to the ac plane, with a harmonic mean of 180. Their density-of-states mass, that of one band with both spins which would hold as many carriers as all their valleys do, is 10.1 mₑ. At the edge's own wavevector, the next band of its spin lies 0.40 eV higher. Among the states within 0.1 eV of the edge, that vertical distance falls to about 0.36 eV. The other spin's edge lies about 0.38 eV higher.", "Holes, whose edge lies at the zone-boundary point k = (0.5, −0.5, 0): 53 mₑ along a, 1600 at 11° from the normal to the ab plane and 11000 at 23° from b, with a harmonic mean of 150. Their density-of-states mass, that of one band with both spins which would hold as many carriers as all their valleys do, is 10.8 mₑ. At the edge's own wavevector, the next band of its spin lies 0.40 eV lower. Among the states within 0.1 eV of the edge, that vertical distance falls to about 0.30 eV. The other spin's edge lies about 0.27 eV lower.", "HSE06 puts the valence top at zone-boundary point k = (0, 0.5, −0.5), so the holes' masses may differ from these.", "The gap of these bands, 1.84 eV, is well under HSE06's, 3.42, but HSE06 can overstate the gaps of such compounds, so either may be the nearer.", "The remaining notes are on the crystal's structure and ground state.", "Its volume ends 5% smaller than in the measured structure from which it began. The calculation leaves out thermal and zero-point expansion.", "The magnetic order is undecided, since the lowest states are too close to rank with confidence. The spins lie 8.2 Å or more apart and hardly couple, so they would be paramagnetic at all but the lowest temperatures."], "on_the_method": {"known_error": "We have no test on magnets or on crystals of molecules or on bands as narrow as its electrons' and holes', whose masses depend strongly on the functional, and whose real carriers often hop as small polarons."}}, "run_times": {"this_property": ["r²SCAN+rVV10 single point with band energies, 4 runs (71 atoms, 72 k-points, spin-polarised): from 2.0 min (bands at 46 k-points) to 8.5 min (bands at 320 k-points) on 16 vCPUs (Intel Xeon), summing to 20 min.", "BoltzTraP2, band interpolation and Boltzmann transport (71 atoms, 8 bands, 46 irreducible k-points): 3 s on 4 vCPUs (AMD EPYC).", "Together these used 5.3 vCPU-hours."]}}